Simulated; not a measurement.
{"formula": "Zr2Zn16Al", "space_group": "R3m", "property": "orbital make-up of the electronic states", "method": {"name": "r²SCAN, with Löwdin's projections of the states", "program": "our DFT code", "known_error": "In our tests on 61 crystals, our DFT code and VASP agreed within 0.05 eV on a centre and 1 point on a share nine times in ten, but another choice of orbitals often changes a share by 10 to 60% of itself, and typically moves a centre by 0.1 eV, or by 0.3 for an early metal's d and 0.7 for a metal's p."}, "notes": ["Our DFT code projects the states on free atoms' orbitals, made orthogonal by Löwdin's method, and our own script averages over energy, so counts and shares are approximate.", "A shell's centre is the mean energy of the middle 80% of its filled states, over all its element's atoms, and its marks are the means around their 10% and 90% points. Its count includes its share of the bonds, so a formally empty shell has one too.", "In our tests against measurement (in arXiv:1505.05245 and arXiv:2007.11150), r²SCAN put the d states of Zn and Cd 1.6 to 3.2 eV too high.", "Energies are from the Fermi level, and states are counted down to −17 eV. A shell may have gaps between its marks, so its centre is a mean and needn't be a level. Weight in a distant band can pull a mark far out, and the centre too.", "Densities of states are of both spins, and are converged to about 5%, except beside narrow peaks and in dips. Those at the Fermi level are averaged over about 0.1 eV, so beside a steep edge they take in its tail."], "caution": "Some of these results are doubtful; see the notes after them.", "values": {"filled_shells": {"Zr 4d": {"electrons_per_atom": 3.8, "centre_eV": -2.12, "lower_mark_eV": -6.1, "upper_mark_eV": -0.4}, "Zn 3d": {"electrons_per_atom": 10.0, "centre_eV": -8.19, "lower_mark_eV": -9.0, "upper_mark_eV": -7.6}, "Al 3p": {"electrons_per_atom": 3.5, "centre_eV": -4.12, "lower_mark_eV": -9.1, "upper_mark_eV": -1.2}}, "states_at_the_fermi_level_per_eV_per_atom": 0.22, "mean_states_per_eV_per_atom_in_ranges_from_the_fermi_level": {"−1.5 to 0 eV": 0.26, "−0.3 to 0 eV": 0.21, "0 to 0.3 eV": 0.26, "0 to 1.5 eV": 0.37}, "shares_at_the_fermi_level_percent": {"Zr 4d": 49, "Al 3p": 4, "Zn 3d": 2, "the rest": 45}, "states_at_the_fermi_level_per_eV_per_atom_of_its_element": {"Zr 4d": 1.03, "Zn 3d": 0.006, "Al 3p": 0.17}}, "structure": {"cell": {"a": 8.735, "c": 12.756}, "sites": [["Zr", "3a", 0, 0, 0], ["Zr", "3a", 0, 0, 0.3299], ["Zn", "3a", 0, 0, 0.5627], ["Zn", "9b", 0.1599, 0.8401, 0.1514], ["Zn", "9b", 0.1649, 0.8351, 0.499], ["Zn", "9b", 0.1723, 0.8277, 0.8476], ["Zn", "18c", 0, 0.3048, 0.6658], ["Al", "3a", 0, 0, 0.7649]], "relaxed_in": "r²SCAN", "starting_structure": "a calculated one from the Alexandria database"}, "ground_state": {"method": "r²SCAN", "program": "our DFT code", "energy_above_hull_meV_per_atom": 22, "magnetic_order": "none"}, "notes_on_the_results": {"notes": ["Within 1.5 eV of the Fermi level the density of states, per eV and atom and averaged over about 0.1 eV, is highest (0.55) at +1.30 eV. Within 1.5 eV of the Fermi level it is lowest (0.18) at −0.55 eV.", "The rest of the states lies in shells that aren't named, such as most elements' outer s, or in no orbital, as between the atoms. At the Fermi level it is so large that the named shells are a poor description. Most metals' empty p shells aren't projected on, so their neighbours' counts and shares take in part of that weight."]}, "run_times": {"this_property": ["Our DFT code, r²SCAN single point with density of states (19 atoms, 6×6×6 k-mesh, 10×10×10 k-mesh for the density of states): 82 s on 16 vCPUs (Intel Xeon)."]}}